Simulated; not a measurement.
{"formula": "Nd2AlGe6", "space_group": "C2/m", "property": "surface energy and work function", "of": {"face": "(1 1 -1)", "terminations": ["half a plane of Ge, with Al at 0.10 Å beneath it as cut", "half a plane of Ge, with 3 Ge at 1.83 Å beneath it as cut"]}, "method": {"name": "r²SCAN on a slab", "program": "our DFT code", "known_error": "In our r²SCAN tests, work functions were 0.2 eV too low on average and up to 0.7 (37 faces of 16 crystals), and five elements' mean surface energies within 21% of measurement; compounds' are untested."}, "notes": ["The surface stress is rough: in our test on one face of a metal, it went from 0.8 to 1.9 N/m with the mesh and the thickness.", "The cut leaves half of one plane on each side, and a face that ends in a whole plane can have very different values.", "The cut breaks 14.5 Nd–Ge (3.13 to 3.39 Å), 5.8 Ge–Ge (2.48 to 2.61 Å), 4.4 Al–Ge (2.57 to 2.65 Å) and 2.9 Nd–Al (3.34 to 3.38 Å) bonds per nm², for the two new faces together.", "The slab's two sides differ, so its energy and stress are their means, and any pair of numbers is in the order of the terminations.", "The slab is bare and stoichiometric. A learned potential (PET-OMat) chose its cut and starting positions, from which r²SCAN relaxed it, with its middle held. A reconstruction may have been missed, and no other thickness was tried.", "The remaining notes are on the crystal's structure and ground state.", "Nd is calculated as trivalent, with its 4f electrons held in the core, so their moment and levels are left out. Its PAW file is pslibrary's, regenerated with an added f projector that was set by agreement with VASP."], "caution": "Some of these results are doubtful; see the notes after them.", "values": {"mean_surface_energy_J_per_m2": 0.93, "work_function_eV": [4.06, 4.12], "mean_tensile_surface_stress_averaged_over_directions_N_per_m": 1.0, "outer_atoms_move_out_from_slab_middle_A": [{"Ge": -0.38}, {"Ge": -0.88}]}, "structure": {"cell": {"a": 8.342, "b": 8.725, "c": 10.712, "beta": 101.71}, "sites": [["Nd", "8j", 0.0873, 0.2474, 0.3365], ["Al", "4i", 0.1988, 0, 0.8044], ["Ge", "4i", 0.0706, 0, 0.1137], ["Ge", "4i", 0.1457, 0, 0.5627], ["Ge", "4i", 0.3631, 0, 0.418], ["Ge", "4i", 0.4898, 0, 0.1143], ["Ge", "8j", 0.2191, 0.288, 0.8859]], "relaxed_in": "r²SCAN", "starting_structure": "a calculated one from the Materials Project", "slab": {"atoms": 72, "thickness_A": 11.1, "surface_cell": {"a": 6.04, "b": 22.93, "gamma": 83.8}}}, "ground_state": {"method": "r²SCAN", "program": "our DFT code", "energy_above_hull_meV_per_atom": 21, "magnetic_order_without_4f_moments": "none"}, "notes_on_the_results": {"notes": ["Relaxing forms new Ge–Ge bonds of 2.51 Å in place of severed ones.", "It moves Ge atoms by up to 1.8 Å, so the values are of a face that has rearranged, and may no longer end as it was cut.", "Another cut of this face gives 0.85 J/m², as the mean of its two sides."]}, "run_times": {"this_property": ["The learned potential PET-OMat, first guess at the structure, which DFT may not use (18 atoms): 13 s on 4 vCPUs (AMD EPYC).", "The learned potential PET-OMat, screening and relaxations of candidate slabs, 3 runs (at most 112 atoms): from 88 s (1 face) to 5.8 min (14 faces) on 16 vCPUs, summing to 9.9 min.", "Our DFT code, r²SCAN relaxation in a fixed cell, 6 runs (cell with vacuum): from 25 s (18 atoms, 36 k-points, 6 steps) to 3.3 min (72 atoms, 12 k-points, 8 steps) on 16 vCPUs (AMD EPYC), summing to 9.3 min.", "Our DFT code, r²SCAN single point, 10 runs: from 13 s (18 atoms, 81 k-points, cell with vacuum) to 4.8 min (72 atoms, 27 k-points, cell with vacuum) on 16 vCPUs, summing to 22 min.", "Together these used 11 vCPU-hours.", "These runs were for 6 cuts of its faces together."]}}